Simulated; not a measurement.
{"formula": "Li4GeO4", "space_group": "Cmcm", "property": "effective masses", "method": {"name": "r²SCAN without spin–orbit coupling or phonons, as the bare bands' conductivity masses, averaged over each edge's carriers at 300 K", "program": "The DFT code and BoltzTraP2 26.3.1", "known_error": "We have no test on bands as narrow as its holes', whose masses depend strongly on the functional, and whose real carriers often hop as small polarons, while in our tests the electrons' masses of 12 semiconductors were 8% off HSE06's."}, "notes": ["A carrier's mass is the harmonic mean over directions.", "The distance to the next band is the least at one k-point, among the states within 0.1 eV of the edge.", "The remaining notes are on the crystal's structure and ground state.", "The gap in r²SCAN is typically 20 to 30% too narrow, by our tests."], "caution": "The crystal's structure or ground state is in some doubt; see the notes after the results.", "structure": {"cell": {"a": 7.754, "b": 7.307, "c": 6.038}, "sites": [["Li", "8e", 0.1612, 0, 0], ["Li", "8g", 0.1474, 0.2721, 0.25], ["Ge", "4c", 0, 0.6601, 0.25], ["O", "8f", 0, 0.2042, 0.5067], ["O", "8g", 0.1951, 0.5366, 0.25]], "relaxed_in": "r²SCAN", "starting_structure": "a measured one from the Crystallography Open Database"}, "values": {"electron_mass_mₑ": 0.59, "electron_masses_by_direction_mₑ": {"along a": 0.55, "along b": 0.6, "along c": 0.63}, "electron_density_of_states_mass_mₑ": 0.58, "effective_density_of_conduction_states_at_300_K_per_cm3": 1.1e+19, "conduction_bottom_at": "Γ", "distance_to_the_next_conduction_band_eV": 1.62, "hole_mass_mₑ": 3.4, "hole_masses_by_direction_mₑ": {"along c": 1.6, "along a": 7.1, "along b": 8.1}, "hole_density_of_states_mass_mₑ": 4.9, "effective_density_of_valence_states_at_300_K_per_cm3": 2.8e+20, "valence_top_at": "Γ", "distance_to_the_next_valence_band_eV": 0.0}, "ground_state": {"method": "r²SCAN", "program": "dft", "energy_above_hull_meV_per_atom": 0, "magnetic_order": "none"}, "notes_on_the_results": {"notes": ["The remaining notes are on the crystal's structure and ground state.", "Learned potentials relaxed some other structures of this formula and put them higher, and DFT didn't calculate them, so one may still be lower."]}, "run_times": {"this_property": ["r²SCAN single point with band energies (18 atoms, 60 k-points, bands at 63 k-points): 15 s on 4 vCPUs (AMD EPYC).", "r²SCAN single point with band energies, 4 runs (18 atoms, 60 k-points): from 10 s to 11 s (both of those: bands at 320 k-points) on 16 vCPUs (AMD EPYC), summing to 43 s.", "BoltzTraP2, band interpolation and Boltzmann transport (18 atoms, 7 bands, 493 irreducible k-points): 8 s on 4 vCPUs (AMD EPYC).", "Together these used 13 vCPU-minutes."]}}